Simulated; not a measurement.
{"formula": "ErVO4", "space_group": "I4_1/amd", "property": "infrared spectrum", "method": {"name": "r²SCAN, from the harmonic vibrations at Γ and the Born charges", "program": "our DFT code", "known_error": "In our tests of r²SCAN on 200 measured infrared and Raman lines of 41 crystals, half of the frequencies were within 1.6% and nine in ten within 7%, soft ones worst, but no intensity was compared with a measurement; none of those tests used our PAW files with 4f in the core."}, "notes": ["By symmetry, the optical modes are 2A1g + 4B1g + B2g + 5Eg, seen in Raman spectra alone; 3A2u + 4Eu, seen in infrared spectra alone; and A1u + A2g + B1u + 2B2u, seen in neither.", "Only a few kinds of bond are examined in naming a mode's motion, so it may also stretch others.", "The lines are at their harmonic, transverse frequencies. Stability away from Γ wasn't calculated. Intensities are areas, averaged over directions and for a mole of the formula as it's written. A relative one has the largest as 100, and is null where symmetry forbids the line. Brackets give the direction of the field that is absorbed. Only the main shares of the kinetic energy are given.", "The remaining notes are on the crystal's structure and ground state.", "Er is calculated as trivalent, with its 4f electrons held in the core, so their moment and levels are left out. Its PAW file is pslibrary's, regenerated with an added f projector that was set by agreement with VASP.", "The gap in r²SCAN is usually too narrow, but the 4f levels that are left out, above all Pr's and Tb's, can really lie inside a wide gap, and make the real one narrower still."], "values": {"infrared_active_lines": 7, "strongest_line_cm-1": 799, "its_intensity_km_per_mol": 2807, "total_intensity_km_per_mol": 5533, "highest_polar_longitudinal_frequency_cm-1": 974, "lines": [{"frequency_cm-1": 95, "symmetry": "B1u", "relative_intensity": null, "raman_active": false, "kinetic_energy": "O 100%", "motion": "turns VO₄ groups"}, {"frequency_cm-1": 113, "symmetry": "Eg", "relative_intensity": null, "raman_active": true, "kinetic_energy": "Er 84%"}, {"frequency_cm-1": 121, "symmetry": "B1g", "relative_intensity": null, "raman_active": true, "kinetic_energy": "Er 96%"}, {"frequency_cm-1": 160, "symmetry": "Eg", "relative_intensity": null, "raman_active": true, "kinetic_energy": "O 82%", "motion": "turns VO₄ groups"}, {"frequency_cm-1": 182, "symmetry": "Eu (⊥ c)", "relative_intensity": 12, "raman_active": false, "kinetic_energy": "O 35%, Er 34%, V 31%"}, {"frequency_cm-1": 185, "symmetry": "A2g", "relative_intensity": null, "raman_active": false, "kinetic_energy": "O 100%", "motion": "turns VO₄ groups"}, {"frequency_cm-1": 201, "symmetry": "A2u (∥ c)", "relative_intensity": 20, "raman_active": false, "kinetic_energy": "O 49%, Er 38%", "motion": "shifts VO₄ groups"}, {"frequency_cm-1": 251, "symmetry": "Eg", "relative_intensity": null, "raman_active": true, "kinetic_energy": "O 54%, V 34%", "motion": "stretches Er–O"}, {"frequency_cm-1": 252, "symmetry": "Eu (⊥ c)", "relative_intensity": 5, "raman_active": false, "kinetic_energy": "O 93%", "motion": "stretches Er–O"}, {"frequency_cm-1": 266, "symmetry": "B2g", "relative_intensity": null, "raman_active": true, "kinetic_energy": "O 100%", "motion": "bends VO₄ groups"}, {"frequency_cm-1": 267, "symmetry": "B1g", "relative_intensity": null, "raman_active": true, "kinetic_energy": "O 51%, V 45%", "motion": "shifts VO₄ groups"}, {"frequency_cm-1": 315, "symmetry": "Eu (⊥ c)", "relative_intensity": 0, "raman_active": false, "kinetic_energy": "O 81%, V 19%", "motion": "bends VO₄ groups"}, {"frequency_cm-1": 355, "symmetry": "A1u", "relative_intensity": null, "raman_active": false, "kinetic_energy": "O 100%", "motion": "bends VO₄ groups"}, {"frequency_cm-1": 384, "symmetry": "A1g", "relative_intensity": null, "raman_active": true, "kinetic_energy": "O 100%", "motion": "bends VO₄ groups"}, {"frequency_cm-1": 396, "symmetry": "Eg", "relative_intensity": null, "raman_active": true, "kinetic_energy": "O 87%", "motion": "bends VO₄ groups"}, {"frequency_cm-1": 454, "symmetry": "A2u (∥ c)", "relative_intensity": 2, "raman_active": false, "kinetic_energy": "O 65%, V 33%", "motion": "bends VO₄ groups"}, {"frequency_cm-1": 460, "symmetry": "B2u", "relative_intensity": null, "raman_active": false, "kinetic_energy": "O 100%", "motion": "bends VO₄ groups"}, {"frequency_cm-1": 495, "symmetry": "B1g", "relative_intensity": null, "raman_active": true, "kinetic_energy": "O 78%, V 21%", "motion": "bends VO₄ groups"}, {"frequency_cm-1": 799, "symmetry": "Eu (⊥ c)", "relative_intensity": 100, "raman_active": false, "kinetic_energy": "O 68%, V 32%", "motion": "stretches V–O antisymmetrically"}, {"frequency_cm-1": 828, "symmetry": "A2u (∥ c)", "relative_intensity": 59, "raman_active": false, "kinetic_energy": "O 63%, V 37%", "motion": "stretches V–O antisymmetrically"}, {"frequency_cm-1": 841, "symmetry": "B1g", "relative_intensity": null, "raman_active": true, "kinetic_energy": "O 69%, V 31%", "motion": "stretches V–O antisymmetrically"}, {"frequency_cm-1": 856, "symmetry": "Eg", "relative_intensity": null, "raman_active": true, "kinetic_energy": "O 71%, V 29%", "motion": "stretches V–O antisymmetrically"}, {"frequency_cm-1": 905, "symmetry": "B2u", "relative_intensity": null, "raman_active": false, "kinetic_energy": "O 100%", "motion": "stretches V–O symmetrically"}, {"frequency_cm-1": 924, "symmetry": "A1g", "relative_intensity": null, "raman_active": true, "kinetic_energy": "O 100%", "motion": "stretches V–O symmetrically"}]}, "structure": {"origin_choice": 2, "cell": {"a": 7.06, "c": 6.233}, "sites": [["Er", "4a", 0, 0.75, 0.125], ["V", "4b", 0, 0.25, 0.375], ["O", "16h", 0, 0.0646, 0.1996]], "relaxed_in": "r²SCAN", "starting_structure": "a measured one from the Crystallography Open Database"}, "ground_state": {"method": "r²SCAN", "program": "our DFT code", "energy_above_hull_meV_per_atom": 0, "magnetic_order_without_4f_moments": "none"}, "notes_on_the_results": {"notes": ["The Born charges, as means over directions and each element's atoms, are 4.38 for Er, 3.83 for V and −2.05 for O. A line's dipole needn't follow from the mean Born charges, since their principal values run from −3.87 to −0.81 for O."]}, "run_times": {"this_property": ["Our DFT code, r²SCAN DFPT Γ-point phonons, permittivity and Born charges with their ground state (12 atoms, 4×4×4 k-mesh): 1.8 min on 16 vCPUs (AMD EPYC)."]}}